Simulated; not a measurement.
{"formula": "PdPt2Cu5", "space_group": "I4/mmm", "property": "optical response and colour of a metal", "method": {"name": "r²SCAN", "program": "dft", "known_error": "In our tests on 21 metals, its reflectance near 633 nm missed the measured one by 4 percentage points in the median, but by 19 to 28 in copper, TiN and AuAl₂, and in an earlier test by 38 in VN."}, "notes": ["The spectrum is that of independent particles, without local fields or spin–orbit coupling. The free electrons' damping isn't calculated, but taken as 0.1 eV. The transitions between bands are smeared by 0.1 eV, and their lifetimes, which would smooth peaks and dips, are left out.", "A reflectance is a flat surface's at normal incidence, and the colour is that of its mirror reflection in daylight. They and ε are means over polarisations. The film is free-standing and has that mean ε, and the sunlight is AM1.5G. The sphere is far smaller than the wavelength, and a value for a range is a mean over photon energy.", "r²SCAN puts the filled d bands of Cu too high, so any transitions from them begin too low, in a true metal by some tenths of an eV.", "The lowest plasmon is taken as the first energy at which ε₁ rises through zero with an ε₂ under 2, or under 5 if that zero is sharp."], "values": {"unscreened_plasma_energy_of_free_electrons_eV": 5.66, "least_unscreened_plasma_energy_over_polarisations_eV": 5.6, "polarisation_of_plasmon_and_onset": "none, as they are those of the mean ε", "lowest_plasmon_eV": null, "interband_onset_eV": null, "reflectance_percent": {"450 nm": 56, "550 nm": 64, "633 nm": 67, "650 nm": 67}, "permittivity_at_633_nm": {"ε1": -12, "ε2": 20}, "interband_ε2": {"0.5 eV": 37, "0.75 eV": 41, "1 eV": 38, "1.25 eV": 33, "1.5 eV": 28, "2 eV": 18, "3 eV": 9.3, "5 eV": 4.8}, "plasmonic_quality_−ε1/ε2_at_633_nm": 0.61, "colour_CIELAB": {"L*": 84, "a*": 0, "b*": 7, "C*": 7}, "sunlight_absorbed_by_an_opaque_piece_percent": 33, "daylight_through_a_10_nm_film_percent": 26, "width_of_hyperbolic_range_eV": 0.0, "absorption_of_a_small_sphere_in_water_um2_per_um3": {"400 to 700 nm": 20, "700 to 1350 nm": 4.2}, "mean_interband_ε2_from_800_to_2500_nm": 36}, "structure": {"cell": {"a": 5.956, "c": 5.837}, "sites": [["Pd", "2a", 0, 0, 0], ["Pt", "4c", 0, 0.5, 0], ["Cu", "2b", 0, 0, 0.5], ["Cu", "8f", 0.25, 0.25, 0.25]], "relaxed_in": "r²SCAN", "starting_structure": "a calculated one from the Alexandria database"}, "ground_state": {"method": "r²SCAN", "program": "dft", "energy_above_hull_meV_per_atom": 17, "magnetic_order": "none"}, "notes_on_the_results": {"notes": ["The free electrons' plasma energy is 5.66 eV (5.7 across c and 5.6 along c). The mean ε₁ first rises through zero at 5.08 eV, but with an ε₂ of 4.7 that is too damped to count as a plasmon. With such a loss a zero counts only if its width is under a fifth of its energy, and this one's width is 3.48 eV. The mean ε has no plasmon up to 24 eV.", "The mean ε₂ of the transitions between bands is already over 1 at 0.3 eV, the lowest energy that is looked at, so no onset is given.", "At 633 nm, depending on the polarisation, it reflects 66% across c and 70% along c, a contrast of 3 points by the unrounded values.", "Between 0.5 and 5 eV, a small sphere of it in water absorbs with its most prominent peak at 4.64 eV, where its cross-section for each volume is 82 μm² per μm³ and ε is −1.7 + 4.9i for the polarisation that absorbs most. The sphere's plasmon needs ε₁ near −3.5 and a small ε₂.", "From 5.62 eV to 5.84 eV, ε₁ is negative for one polarisation and positive for another, and that is the widest of several such stretches. But to count as hyperbolic it has to be larger in size than ε₂ in both, and no such range is 0.05 eV wide. Within that stretch it comes nearest at 5.77 eV, where ε is 0.21 + 5.7i across c and −0.20 + 5.6i along c."]}, "run_times": {"this_property": ["r²SCAN single point with independent-particle optics (8 atoms, 576 k-points, 288-point k-mesh for the optics, 125 bands, k·p interpolation between the k-points): 78 s on 4 vCPUs (AMD EPYC)."]}}